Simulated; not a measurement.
{"formula": "KCuZrSe3", "space_group": "Cmcm", "property": "Bader charges", "method": {"name": "r²SCAN, with Bader's analysis of the density", "program": "our DFT code", "known_error": "In our tests on over 100 crystals, our DFT code's and VASP's mean charges of an element differed by 0.01 e in the median, and by about 0.3 e at most, in perchlorates, where our DFT code's match a calculation with all the electrons."}, "notes": ["A Bader charge is not an oxidation state: in a salt it's usually smaller, and in an alloy it also counts how the atoms share the space.", "Our own script averages the atoms' charges, and gives any maximum of the density on a bond between two like atoms of a non-metal or metalloid to those atoms.", "The remaining notes are on the crystal's structure and ground state.", "r²SCAN puts Cu's and Ag's filled d levels too high, so such a compound's gap is typically 0.6 to 1.1 eV too narrow, and can close."], "values": {"mean_charges_e": {"K": 0.83, "Cu": 0.33, "Zr": 2.04, "Se": -1.07}, "mean_basin_volumes_Å3": {"K": 21.0, "Cu": 13.8, "Zr": 13.5, "Se": 32.6}}, "structure": {"cell": {"a": 3.898, "b": 14.682, "c": 10.206}, "sites": [["K", "4c", 0, 0.2519, 0.25], ["Cu", "4c", 0, 0.5328, 0.25], ["Zr", "4a", 0, 0, 0], ["Se", "4c", 0, 0.9328, 0.25], ["Se", "8f", 0, 0.3765, 0.5541]], "relaxed_in": "r²SCAN", "starting_structure": "a calculated one from the Materials Project"}, "ground_state": {"method": "r²SCAN", "program": "our DFT code", "energy_above_hull_meV_per_atom": 0, "magnetic_order": "none"}, "run_times": {"this_property": ["Our DFT code, r²SCAN single point with Bader charges (12 atoms, 144 k-points): 37 s on 4 vCPUs (AMD EPYC)."]}}